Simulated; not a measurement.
{"formula": "W5Mo4", "space_group": "C2/m", "property": "electric field gradients and quadrupole couplings", "method": {"name": "r²SCAN", "program": "dft", "known_error": "In our tests on 74 crystals, 83 quadrupole couplings of various elements lay typically 10% from the measured ones, and within 25% four times in five, though small ones can be far off."}, "notes": ["The gradients are for atoms at rest. Vzz is the tensor's principal value of largest size. A coupling is the size of eQVzz/h, for the isotope's tabulated quadrupole moment Q (Stone, IAEA, INDC(NDS)-0833, 2021). A site's number counts its element's sites in the structure's order.", "Spin–orbit coupling is left out, which can move the gradients at and beside W. In our tests it moved some heavy elements' by next to nothing, and Bi's in Bi₂Se₃ by over half.", "We haven't compared a gradient at W1 and W3 with measurement, so the known error doesn't cover it."], "caution": "Some of these results are doubtful; see the notes after them.", "values": {"sites": {"W1": {"Vzz_1e21_V_per_m2": -3.74, "asymmetry": 0.99}, "W2": {"Vzz_1e21_V_per_m2": null}, "W3": {"Vzz_1e21_V_per_m2": -2.09, "asymmetry": 0.72}, "Mo1": {"Vzz_1e21_V_per_m2": 0.95, "asymmetry": 0.31, "Vzz_axis": "at 36° to its shortest bond (to Mo)", "isotope": "95Mo", "quadrupole_coupling_size_MHz": 0.508, "highest_NQR_line_MHz": 0.15}, "Mo2": {"Vzz_1e21_V_per_m2": 0.89, "asymmetry": 0.9, "Vzz_axis": "at 36° to its shortest bond (to Mo)", "isotope": "95Mo", "quadrupole_coupling_size_MHz": 0.474, "highest_NQR_line_MHz": 0.127}}}, "structure": {"cell": {"a": 10, "b": 3.159, "c": 9.485, "beta": 108.45}, "sites": [["W", "2a", 0, 0, 0], ["W", "4i", 0.3332, 0, 0.1114], ["W", "4i", 0.3334, 0, 0.4443], ["Mo", "4i", 0.0001, 0, 0.6665], ["Mo", "4i", 0.3335, 0, 0.7776]], "relaxed_in": "r²SCAN", "starting_structure": "a calculated one from the Alexandria database"}, "ground_state": {"method": "r²SCAN", "program": "dft", "energy_above_hull_meV_per_atom": 5, "magnetic_order": "none"}, "notes_on_the_results": {"notes": ["In 10²¹ V/m², Vzz comes out as −0.36 (asymmetry 0.30) at W2. That isn't given as a value, since it changes much with the k-points.", "By Löwdin's projections, Mo1's d orbitals hold 5.29 electrons, and dxy + dx²−y² − (dxz + dyz)/2 − dz² is +0.02, with z along the axis of Vzz; Mo2's d orbitals hold 5.29 electrons, and dxy + dx²−y² − (dxz + dyz)/2 − dz² is +0.03, with z along the axis of Vzz. These counts move charge from anions to cations, so they compare only between sites with like neighbours, and to about 0.03 electron. A positive imbalance makes Vzz more positive, but uneven p orbitals, which aren't counted, often outweigh it.", "At W1 and W3, a coarser mesh of k-points may change the gradient by up to a quarter, or by 0.04 × 10²¹ V/m² where it is small.", "Where the asymmetry is near 1, Vzz's sign and axis say little."]}, "run_times": {"this_property": ["r²SCAN single point with electric field gradients, 2 runs (9 atoms): 20 s (1,440 k-points) and 40 s (3,240 k-points) on 16 vCPUs (AMD EPYC).", "r²SCAN single point (9 atoms, 735 k-points): 15 s on 16 vCPUs (AMD EPYC).", "Together these used 20 vCPU-minutes."]}}